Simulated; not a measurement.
{"formula": "Na2Sn3Cl8", "space_group": "C2/m", "property": "relaxed structure and formation energy", "method": {"name": "r²SCAN+rVV10", "program": "dft"}, "notes": ["The values with spin–orbit coupling rest on a further run, with no atom moved. All the others leave it out.", "The hull is built from a list of measured and predicted phases of these elements, in the same method. Most of those were relaxed by a learned potential and then loosely by DFT, which in a few left the potential's cell as it was.", "A label such as Sn1 counts that element's sites, in the structure's order.", "The formation energy is relative to bcc Na, grey Sn and Cl₂ molecules.", "Our list of phases has no other structure of this formula, so none was compared.", "The gap of a halide in r²SCAN+rVV10 is typically 25 to 35% too narrow, by our tests."], "caution": "Some of these results are doubtful; see the notes after them.", "values": {"formation_energy_eV_per_atom": -1.428, "energy_above_hull_meV_per_atom": 81, "cohesive_energy_eV_per_atom": 3.21, "band_gap_eV": 3.01, "gap_is_direct": true, "least_direct_gap_eV": 3.01, "density_g_per_cm3": 3.11, "volume_Å3_per_atom": 28.18, "magnetic_order": "none", "formation_energy_with_spin_orbit_eV_per_atom": -1.42, "band_gap_with_spin_orbit_eV": 2.96, "least_direct_gap_with_spin_orbit_eV": 2.96, "dimensions_of_bonding": 3, "is_polar": false, "nearest_neighbours_Å": {"Sn–Cl": 2.7, "Na–Cl": 2.73}, "neighbours": {"Na": "6 Cl at 2.73 to 2.98 Å [NaCl₆ octahedron, angles 82 to 101°]", "Sn1": "6 Cl (2 at 2.80 and 4 at 2.84 Å) [SnCl₆ octahedron, angles 85 to 95°]", "Sn2": "6 Cl (2 at 2.70, 2 at 2.85 and 2 at 3.06 Å) [SnCl₆ octahedron, uneven bonds, angles 83 to 99°]", "Cl1": "3 Sn (1 at 2.80 and 2 at 3.06 Å) and 1 Na at 2.98 Å", "Cl2": "2 Sn at 2.70 Å and 1 Na at 2.80 Å", "Cl3": "2 Na at 2.73 and 2.87 Å and 2 Sn at 2.84 and 2.85 Å"}, "shortest_distances_of_other_pairs_Å": {"Na–Sn": 3.61, "Sn–Sn": 3.97}, "lowest_mixture_of_other_formulas": [{"formula": "NaSn2Cl5", "space_group": "Pnnm", "share_of_atoms": 0.923, "formation_energy_eV_per_atom": -1.456, "structure_is_from": "the Materials Project"}, {"formula": "NaCl", "space_group": "Fm-3m", "share_of_atoms": 0.077, "formation_energy_eV_per_atom": -2.147, "structure_is_from": "the Materials Project"}], "energy_above_that_mixture_meV_per_atom": 81}, "structure": {"cell": {"a": 12.89, "b": 8.028, "c": 7.087, "beta": 92.14}, "sites": [["Na", "4i", 0.2793, 0, 0.9775], ["Sn", "2a", 0, 0, 0], ["Sn", "4h", 0, 0.247, 0.5], ["Cl", "4i", 0.1427, 0, 0.3077], ["Cl", "4i", 0.3902, 0, 0.646], ["Cl", "8j", 0.1311, 0.2381, 0.8322]], "relaxed_in": "r²SCAN+rVV10", "before_relaxation": {"source": "a calculated one from the Alexandria database", "space_group": "C2/m", "cell": {"a": 13.706, "b": 8.286, "c": 7.323, "beta": 99.7}, "sites": [["Na", "4i", 0.2867, 0, 0.9238], ["Sn", "2a", 0, 0, 0], ["Sn", "4h", 0, 0.2536, 0.5], ["Cl", "4i", 0.1178, 0, 0.36], ["Cl", "4i", 0.39, 0, 0.6285], ["Cl", "8j", 0.1264, 0.2323, 0.8603]]}}, "notes_on_the_results": {"notes": ["DFT reaches this structure both by itself and after a learned potential has taken the relaxation's first steps. No distortion of lower symmetry was looked for, except any that an order of spins or orbitals brings, so the crystal may be unstable against one.", "The crystal's relaxation moved far from the starting structure.", "Through its 6 Cl, Na shares a face with 1 Sn, edges with 2 Na, and corners with 10 Sn. Through its 6 Cl, Sn1 shares faces with 2 Na, edges with 4 Sn, and corners with 4 Na. Through its 6 Cl, Sn2 shares edges with 4 Sn, and corners with 8 Na.", "No moments survive from a start with parallel spins.", "The band gap is direct, at the zone-boundary point k = (1, 0, 0). Here k is in the reciprocal axes of the conventional cell."], "on_the_method": {"known_error": "On compounds with a large volume per atom in our tests, it missed measured formation enthalpies by 0.06 eV per atom and volumes by 1.7% on average. Its competing phases and elements may have used any of our builds. Put on one zero, their energies agreed within 0.13 meV per atom in nine of ten, but about one magnetic run in fifty ended in another state."}}, "run_times": {"relaxation_and_ground_state": ["The learned potential PET-MAD, first guess at the structure, which DFT may not use (13 atoms): 14 s on 4 vCPUs (AMD EPYC).", "r²SCAN+rVV10 single point, 3 runs (13 atoms): from 11 s (18 k-points) to 23 s (30 k-points, spin-polarised) on 4 vCPUs (Intel Xeon), summing to 48 s.", "r²SCAN+rVV10 single point (13 atoms, 135 k-points): 10 s on 16 vCPUs (Intel Xeon).", "r²SCAN+rVV10 relaxation, 3 runs (13 atoms): from 6 s (18 k-points, 2 steps) to 26 s (30 k-points, 9 steps) on 16 vCPUs (Intel Xeon), summing to 46 s.", "r²SCAN+rVV10 single point with band energies (13 atoms, 30 k-points, bands at 66 k-points): 15 s on 16 vCPUs (Intel Xeon).", "r²SCAN+rVV10 single point with band energies (13 atoms, 30 k-points, bands at 5 k-points): 13 s on 4 vCPUs (Intel Xeon).", "r²SCAN+rVV10+SOC single point with band energies (13 atoms, 18 k-points, bands at 10 k-points): 8 s on 16 vCPUs (Intel Xeon).", "Together these used 26 vCPU-minutes."]}}